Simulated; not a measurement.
{"formula": "Y6Pt5Cu", "space_group": "Immm", "property": "Bader charges", "method": {"name": "r²SCAN, with Bader's analysis of the density", "program": "our DFT code", "known_error": "In our tests on over 100 crystals, our DFT code's and VASP's mean charges of an element differed by 0.01 e in the median, and by about 0.3 e at most, in perchlorates, where our DFT code's match a calculation with all the electrons."}, "notes": ["Sites are numbered by element in the order of the structure's list, and are given only where an element's atoms differ by 0.05 e or more.", "A Bader charge is not an oxidation state: in a salt it's usually smaller, and in an alloy it also counts how the atoms share the space.", "Our own script averages the atoms' charges, and gives any maximum of the density on a bond between two like atoms of a non-metal or metalloid to those atoms.", "Electrons between the atoms, as in an electride, count as an atom's unless the density has a maximum there.", "The values leave out spin–orbit coupling."], "values": {"mean_charges_e": {"Y": 1.72, "Pt": -1.87, "Cu": -0.99}, "charges_of_unlike_sites_e": {"Pt1": -1.96, "Pt2": -1.79, "Pt3": -1.9}, "mean_basin_volumes_Å3": {"Y": 14.7, "Pt": 28.7, "Cu": 21.4}}, "structure": {"cell": {"a": 4.905, "b": 6.966, "c": 14.805}, "sites": [["Y", "4g", 0, 0.2469, 0], ["Y", "8l", 0, 0.2515, 0.3331], ["Pt", "2b", 0, 0.5, 0.5], ["Pt", "4i", 0, 0, 0.1717], ["Pt", "4j", 0.5, 0, 0.3403], ["Cu", "2c", 0.5, 0.5, 0]], "relaxed_in": "r²SCAN", "starting_structure": "a calculated one from the Alexandria database"}, "ground_state": {"method": "r²SCAN", "program": "our DFT code", "energy_above_hull_meV_per_atom": 70, "magnetic_order": "none"}, "run_times": {"this_property": ["Our DFT code, r²SCAN single point with Bader charges (12 atoms, 360 k-points): 8 s on 16 vCPUs (AMD EPYC)."]}}